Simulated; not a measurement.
{"formula": "YNi3Ga2", "space_group": "P6/mmm", "property": "plasma frequency and Fermi velocity", "method": {"name": "r²SCAN", "program": "The DFT code and BoltzTraP2 26.3.1", "known_error": "In our tests on 28 metals, its plasma frequencies missed the measured ones by 13% in the median and were mostly too high, most of all in the magnets Fe and FeSn, at 1.7 and 2.6 times the measured."}, "notes": ["BoltzTraP2 interpolated the bands from 459 irreducible k-points. The sums over the Fermi surface are at 300 K, without spin–orbit coupling. The plasma frequency is Drude's, unscreened. All electrons are taken to have one mean free path λ, which isn't calculated. Correlations that make electrons heavier are left out.", "The remaining notes are on the crystal's structure and ground state.", "A real form can lie above another if it is made at high pressure or temperature. DFT can also misrank two forms, as r²SCAN puts rutile above anatase, and hcp Co above bcc."], "values": {"plasma_frequency_eV": 3.98, "rms_fermi_velocity_1e5_m_per_s": 4.32, "resistivity_times_mean_free_path_1e-16_ohm_m2": 15.2, "lowest_plasma_frequency_eV": 2.11, "highest_plasma_frequency_eV": 6.21, "resistivity_times_mean_free_path_along_best_axis_1e-16_ohm_m2": 6.67, "resistivity_times_mean_free_path_along_worst_axis_1e-16_ohm_m2": 41.6}, "structure": {"cell": {"a": 8.864, "c": 3.88}, "sites": [["Y", "1a", 0, 0, 0], ["Y", "2d", "1/3", "2/3", 0.5], ["Ni", "3f", 0.5, 0, 0], ["Ni", "6l", 0.1796, 0.3592, 0], ["Ga", "6k", 0.3159, 0, 0.5]], "relaxed_in": "r²SCAN", "starting_structure": "a measured one from the Crystallography Open Database"}, "ground_state": {"method": "r²SCAN", "program": "dft", "energy_above_hull_meV_per_atom": 14, "magnetic_order": "none"}, "notes_on_the_results": {"notes": ["The plasma frequency is 2.11 eV in the ab plane and 6.21 along c, with a root mean square of 3.98.", "The resistivity times λ is 41.6 × 10⁻¹⁶ Ω m² in the ab plane and 6.67 along c, with a harmonic mean of 15.2.", "The remaining notes are on the crystal's structure and ground state.", "The crystal lies 14 meV per atom above another structure of this formula, one built by analogy with a form of TbNi₃Ga₂, in space group P-62m."]}, "run_times": {"this_property": ["r²SCAN single point with band energies, 7 runs (18 atoms, 250 k-points): from 12 s (bands at 90 k-points) to 47 s (bands at 208 k-points) on 16 vCPUs, summing to 3.2 min.", "BoltzTraP2, band interpolation and Boltzmann transport, 4 runs (18 atoms, 11 bands): from 5 s (42 irreducible k-points) to 11 s (459 irreducible k-points) on 4 vCPUs (AMD EPYC), summing to 27 s.", "Together these used 53 vCPU-minutes."]}}